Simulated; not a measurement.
{"title": "HF breaking the Si–S back bond of (*O)₂(*S)SiF, with NH₃ as the proton's relay, on α-cristobalite SiO₂(101) with 4.9 single silanols per nm²", "sort": "cleavage of a back bond", "process": "chemical etching, by neutral molecules or atoms in a vacuum, with no ions, light or solvent", "equation": "(*O)₂(*S)SiF + HF(g) + NH₃(g) → (*O)₂SiF₂ + *SH + NH₃(g)", "notation": "A star marks an atom that is bound to the rest of the solid, a dot a dangling bond, and (g) one molecule or atom in the gas.", "surface": "α-cristobalite SiO₂(101) with 4.9 single silanols per nm². S took the place of one of the O atoms that bind the reacting atom to the solid. On the reacting Si atom, F took the place of OH.", "molecules": ["HF, hydrogen fluoride", "NH₃, ammonia"], "series": [{"series": "A molecule breaks one of a surface atom's bonds (the etchant: HF; the surface: α-cristobalite SiO₂(101) with 4.9 single silanols per nm²; the site: 1; the bond: to *S (a back bond); the atom's end groups: F; the atom's bonds to the solid: 3; the atom's replaced neighbours: 1 S)", "what_changes": "the proton's relay", "here": "NH₃"}, {"series": "A molecule breaks one of a surface atom's bonds (the etchant: HF; the proton's relay: NH₃; the surface: α-cristobalite SiO₂(101) with 4.9 single silanols per nm²; the site: 1; the atom's end groups: F; the atom's bonds to the solid: 3; the atom's replaced neighbours: 1 S; the kind of bond: one to the solid)", "what_changes": "the bond", "here": "to *S (a back bond)"}, {"series": "A molecule breaks one of a surface atom's bonds (the etchant: HF; the proton's relay: NH₃; the surface: α-cristobalite SiO₂(101) with 4.9 single silanols per nm²; the site: 1; the atom's end groups: F; the atom's bonds to the solid: 3; the kind of bond: one to the solid)", "what_changes": "the atom's replaced neighbours, and where an atom has unlike bonds the one that breaks", "here": "1 S, bond to *S (a back bond)"}], "method": {"slab": "The slab was cut from the bulk crystal, with two sheets of tetrahedra. Its lowest layers are held at the bulk's places, and their cut bonds are capped with H. Its top was annealed with the learned potential PET-MAD-S 1.6, and r²SCAN+rVV10 then chose among several forms. For this record DFT relaxed all but the 40 held atoms of the slab's 111 (Si₃₂H₁₅SO₆₂F), in a periodic cell of 12.86 by 12.86 Å at 99° (1.63 nm²) that is 25 Å high. The cell's sides and the held atoms' places were set beforehand, with our DFT code, another plane-wave PAW code.", "dft": "Plane-wave PAW DFT in VASP 6.6.1, with a cutoff of 500 eV, the Γ point alone, Gaussian smearing of 0.01 eV and a dipole correction. Each gas is one molecule in a box, at the same cutoff. The PAW datasets are VASP's F_GW_new, H_GW, N_GW_new, O_GW_new, S_h and Si, whose projectors are applied in real space on slabs. Structures were converged on r²SCAN+rVV10's own forces, to 0.03 eV/Å unless a doubt says otherwise, by our optimiser, in which a learned potential only chooses the next point. Each energy is then a single point from a fresh start, with its total moment held at a whole number. Where a closed shell on a slab had orbitals that polarise easily, or a narrow gap, a start with opposed moments was tried too, and a triplet if that won, if the gap was narrow or, in r²SCAN+rVV10, if one atom had filled and empty levels close together. A molecule with a small gap was tried at other total moments. Other methods began from r²SCAN+rVV10's moments, and on a slab kept an open shell's total. The lowest state is given, and that search can miss a lower one. The values in HSE06-D3(BJ), rev-vdW-DF2 and RPBE are such single points on r²SCAN+rVV10's structures, and not those methods' own minima or saddles. RPBE has no dispersion term, so can put a state that dispersion binds, as it does a large adsorbed molecule, far too high. Short launches in RPBE start each run, seed its spins, and print the charges of r²SCAN+rVV10's orbitals, which they then hold still. Their energies and forces, of which VASP can warn, aren't used. HSE06's exact exchange is on VASP's coarser grid (PRECFOCK = Fast), which by an estimate puts about 1% of such cases off by 0.02 to 0.05 eV, or over 10% of a small value.", "search": "Paths were searched with the potential PET-MAD (PET-MAD-S 1.6, learned from r²SCAN without spin), with D3(BJ) added. From 1 choice of reacting atoms it relaxed 179 poses with the bonds half made, tried to climb from 29 of them to saddles, and drove the bonds from 16 other starts, and found 16 paths, repeats included. 5 of the lowest paths were then tried in DFT. The record gives one that runs downhill from the gas if there is one, and otherwise the lowest, preferring those without side reactions. Each saddle has a negative curvature in DFT, and was followed down on both sides. A lower path, or another reaction altogether, may exist. Any barrier between the gas and the path's start wasn't searched for in DFT. Beside those counts, a second search from 40 new starts, with another learned potential, offered DFT two further paths. The lowest product was also sought by a second search, from new starts. Adsorbed forms were then sought again, by 236 relaxations on PET-MAD, this time also keeping those in which a proton passes to a base. DFT relaxed 2 of the new forms, which gave the adsorbed complex.", "clusters": "A value “on a cluster” is the slab's in HSE06-D3(BJ), plus the named method's less HSE06-D3(BJ)'s on H9F2NO2SSi2, which is cut from each structure around the reacting atoms, with H on its 5 cut bonds. A gas is its own cluster. Those runs are PySCF's, all-electron and scalar-relativistic (X2C), with density fitting and no counterpoise correction. The functionals are in x2c-TZVPPall with added diffuse functions, and the VV10 and rVV10 terms are evaluated on densities that were converged without them. CCSD(T) is on restricted Hartree–Fock orbitals in x2c-TZVPPall, with a frozen core, and without the empty natural orbitals that MP2 and HSE06 hardly fill. MP2 adds those orbitals and the step to x2c-QZVPPall with diffuse functions, without extrapolating. Whatever the cluster leaves out, such as most of a molecule's binding by dispersion, stays the hybrid's. As a test of the cut, the change from r²SCAN+rVV10 to HSE06-D3(BJ) in the barrier differs by 0.05 eV between cluster and slab, or 5% of that value. In six steps of deposition, ωB97M-V's values on a cluster lay a mean 0.07 eV (6%) from its values on the whole slab in our DFT code, mostly binding more, and 0.19 eV (25%) for one adsorption.", "zero_point_terms": "They are harmonic, from the vibrations of 12 atoms at and around the reacting bonds, with all the others held. DFT's are from central differences of 0.03 Å, which soften the turning of an X–H, so that a free H₂'s or HF's reads up to about 200i cm⁻¹. "}, "known_errors": ["Where 17 saddles from the same search were set against experiments, mostly for small molecules on silicon and metals, r²SCAN+rVV10's energy from the gas was off by 0.38 eV on average (70% of their mean size), and too low in 16. Against seven measured activation energies of eliminations from silanes, halodisilanes and germanes in the gas, r²SCAN+rVV10 with zero-point terms was off by 0.18 eV on average (8%), and missed our mark on the changes between like reactions (0.28 eV off, or about 100% of their mean size). On those molecules ωB97M-V (7%) and CCSD(T) (5%) met our marks. The highest step of one atom's removal didn't predict the measured activation energies of eight whole etches of Si and SiO₂, and missed our mark. Three of those, all by halogens or their atoms, had a stage for which no path to a stable product was found, and the other five were off by 0.8 eV on average (about 80%). These checks, and any counts of repeated searches, are from calculations in our DFT code, another code. The quickest 26 of 28 steps that were searched afresh in both codes had the same sort of outcome, though in one a search found only a part of the path. Their r²SCAN+rVV10 barriers and other energies differed by a mean 0.018 eV (under 2%), and by at most 0.05 eV but for two reaction energies (0.13 and 0.28 eV), whose searches probably found different products. The other 2 weren't compared.", "In a random 44 steps with a whole barrier, a harder search from another seed moved that by a mean 0.04 eV (3%), and lowered no highest saddle by over 0.05 eV, but in two it found only a barrier 0.3 or 0.5 eV (5 or 48%) higher. Of eight with a partial or stray path, it lowered one by 1.05 eV (75% of those barriers' mean). Of 11 with no barrier, it gave a saddle in one. ", "Energies are electronic ones, extrapolated to no smearing, with no zero-point, thermal or entropy terms and no spin–orbit coupling. They hold for this slab and coverage, and the slab's size wasn't varied for this case.", "A lower adsorbed form may still lie nearby. "], "reacting_bonds": {"mechanism_searched": "The reacting Si atom gains F, and the S atom from which it parts gains H. The proton goes by way of NH₃, which takes it and gives up one of its own.", "site_and_mechanism": "by a relay", "bonds_to_form": ["Si81–F112", "N114–H113", "S85–H115"], "bonds_to_break": ["F112–H113", "N114–H115", "Si81–S85"]}, "outcome": "Two saddles were found on the path. The step's largest rise is from the adsorbed complex to the products apart.", "values": [{"quantity": "barrier", "definition": "The energy of saddle 2 less that of the adsorbed complex. It's the path's largest rise from a minimum to a later saddle. The path itself starts 0.32 eV above the latter, and no barrier between those two was calculated.", "eV": {"r²SCAN+rVV10": 1.12, "CCSD(T) on a cluster": 1.12, "HSE06-D3(BJ)": 1.17, "rev-vdW-DF2": 1.24, "RPBE": 1.36, "ωB97M-V on a cluster": 1.14}, "agreement": "The slab's 3 methods with dispersion span 0.12 eV, or 11% of r²SCAN+rVV10's value.", "zero_point_term_to_add_eV": {"r²SCAN+rVV10": -0.13}}, {"quantity": "saddle's energy from the gas", "definition": "The energy of saddle 2 less that of the reactants apart. It's negative where the saddle lies below the gas's level.", "eV": {"r²SCAN+rVV10": -0.66, "CCSD(T) on a cluster": -0.33, "HSE06-D3(BJ)": -0.45, "rev-vdW-DF2": -0.43, "RPBE": 0.44, "ωB97M-V on a cluster": -0.42}, "agreement": "The slab's 3 methods with dispersion agree on the sign, and span 0.23 eV, or 35% of r²SCAN+rVV10's value. RPBE, without dispersion, has the opposite sign to r²SCAN+rVV10.", "zero_point_term_to_add_eV": {"r²SCAN+rVV10": 0.11}}, {"quantity": "reverse barrier", "definition": "The energy of saddle 2 less that of the path's end. It's the largest such rise on the way back from the path's end.", "eV": {"r²SCAN+rVV10": 0.28, "CCSD(T) on a cluster": 0.51, "HSE06-D3(BJ)": 0.32, "rev-vdW-DF2": 0.27, "RPBE": 0.31, "ωB97M-V on a cluster": 0.46}, "agreement": "The slab's 3 methods with dispersion span 0.05 eV, or 18% of r²SCAN+rVV10's value.", "zero_point_term_to_add_eV": {"r²SCAN+rVV10": -0.04}}, {"quantity": "largest rise", "definition": "Each method's own largest rise from one state to a later one, between the reactants and the products, among the states that it calculated. In r²SCAN+rVV10 it's from the adsorbed complex to the products apart.", "eV": {"r²SCAN+rVV10": 1.61, "CCSD(T) on a cluster": 1.33, "HSE06-D3(BJ)": 1.6, "rev-vdW-DF2": 1.74, "RPBE": 1.49, "ωB97M-V on a cluster": 1.43}, "agreement": "The slab's 3 methods with dispersion span 0.14 eV, or 9% of r²SCAN+rVV10's value.", "zero_point_term_to_add_eV": {"r²SCAN+rVV10": -0.18}}, {"quantity": "adsorption energy", "definition": "The energy of the adsorbed complex less that of the reactants apart. It's negative where the gas binds, and includes a proton's move to a base. Only places near the reacting sites were searched.", "eV": {"r²SCAN+rVV10": -1.78, "CCSD(T) on a cluster": -1.45, "HSE06-D3(BJ)": -1.62, "rev-vdW-DF2": -1.67, "RPBE": -0.92, "ωB97M-V on a cluster": -1.56}, "agreement": "The slab's 3 methods with dispersion agree on the sign, and span 0.16 eV, or 9% of r²SCAN+rVV10's value. RPBE, without dispersion, has the same sign as r²SCAN+rVV10.", "zero_point_term_to_add_eV": {"r²SCAN+rVV10": 0.24}}, {"quantity": "reaction energy", "definition": "The energy of the products apart less that of the reactants apart. It's negative where the step releases energy. The surface after was relaxed from this path's end, and may not be in its lowest form.", "eV": {"r²SCAN+rVV10": -0.17, "CCSD(T) on a cluster": -0.13, "HSE06-D3(BJ)": -0.01, "rev-vdW-DF2": 0.07, "RPBE": 0.57, "ωB97M-V on a cluster": -0.13}, "agreement": "The slab's 3 methods with dispersion disagree on the sign, and span 0.24 eV, or 141% of r²SCAN+rVV10's value. RPBE, without dispersion, has the opposite sign to r²SCAN+rVV10.", "zero_point_term_to_add_eV": {"r²SCAN+rVV10": 0.06}}, {"quantity": "reaction energy to the lowest product found", "definition": "The same equation's energy, to the lowest product of a separate search over sites and conformers, which a learned potential proposed and DFT relaxed. No path to that product was calculated. This case's series take this value. Its route or site: by a relay. In it Si81 is bonded to F112, F111, O57 and O78; S85 is bonded to H115 and Si61; F112 is bonded to Si81; H115 is bonded to S85.", "eV": {"r²SCAN+rVV10": -0.22, "HSE06-D3(BJ)": -0.05, "rev-vdW-DF2": 0.02, "RPBE": 0.56}, "agreement": "The slab's 3 methods with dispersion lie on both sides of zero, and span 0.24 eV, or 109% of r²SCAN+rVV10's value. RPBE, without dispersion, has the opposite sign to r²SCAN+rVV10."}, {"quantity": "reaction energy before anything leaves", "definition": "The energy of the path's end less that of the reactants apart.", "eV": {"r²SCAN+rVV10": -0.94, "CCSD(T) on a cluster": -0.84, "HSE06-D3(BJ)": -0.76, "rev-vdW-DF2": -0.7, "RPBE": 0.12, "ωB97M-V on a cluster": -0.87}, "agreement": "The slab's 3 methods with dispersion agree on the sign, and span 0.24 eV, or 26% of r²SCAN+rVV10's value. RPBE, without dispersion, has the opposite sign to r²SCAN+rVV10.", "zero_point_term_to_add_eV": {"r²SCAN+rVV10": 0.15}}, {"quantity": "desorption energy of what leaves", "definition": "The energy of the products apart less that of the path's end. It includes the surface's relaxation afterwards, and no barrier to it was searched for.", "eV": {"r²SCAN+rVV10": 0.77, "CCSD(T) on a cluster": 0.72, "HSE06-D3(BJ)": 0.75, "rev-vdW-DF2": 0.77, "RPBE": 0.45, "ωB97M-V on a cluster": 0.75}, "agreement": "The slab's 3 methods with dispersion agree on the sign, and span 0.02 eV, or 3% of r²SCAN+rVV10's value. RPBE, without dispersion, has the same sign as r²SCAN+rVV10.", "zero_point_term_to_add_eV": {"r²SCAN+rVV10": -0.09}}], "notes": ["In the adsorbed complex a proton is already shared or has passed to a base, and no other bond has changed. That is the lowest state found before the highest saddle.", "Where two minima follow each other on the path, the saddle between them wasn't located. They can differ in conformation or in bonding.", "No rate is given, since the barrier or the vibrations that were calculated don't support one."], "states": {"about": "All of these are r²SCAN+rVV10's, unless a key names another method. An atom's number is its place in the cell, and a bonded neighbour is any atom within about 1.3 times the sum of the covalent radii, which at a saddle can be a mere contact. Energies count from the surface before the step, with any arriving gas far away. An imaginary wavenumber is from DFT's curvature along a direction that the optimiser's model gave, so its size is roughly a lower limit. Stiff vibrations are the harmonic ones above 1300 cm⁻¹, of the atoms around the reacting bonds alone. A slab's gap and edges are those of the whole thin slab at its k-points, surface states and underside included, so they aren't the material's own. Where a molecule has no bound empty level, its LUMO is a state of its box. The dipole is the whole cell's, and is positive where its positive end is on top. Bader's charges are from VASP's smooth valence density, in basins that critic2 found, and in tests lay up to 0.23 e from those of our DFT code (about 6% of Si's, and 10% of H's). ", "in_order": [{"state": "the surface before the step", "is": "a minimum", "lengths_Å": {"Si81–S85": 2.09}, "bonded_neighbours_Å": {"Si81": "F111 1.59, O78 1.61, O57 1.61, S85 2.09", "S85": "Si81 2.09, Si61 2.13"}, "bader_charges_e": {"Si81": 3.13, "S85": -1.35}, "gap_eV": {"r²SCAN+rVV10": 5.68, "HSE06-D3(BJ)": 6.44}, "band_edges_from_the_vacuum_eV": {"r²SCAN+rVV10": {"highest_filled": -7.27, "lowest_empty": -1.59}, "HSE06-D3(BJ)": {"highest_filled": -7.88, "lowest_empty": -1.44}}, "dipole_e_Å": -0.14, "angles_deg": {"Si81–S85–Si61": 108}}, {"state": "the first arriving gas", "is": "a molecule of HF", "lengths_Å": {"F112–H113": 0.92}, "stiff_vibrations_per_cm": [4055], "bonded_neighbours_Å": {"F112": "H113 0.92", "H113": "F112 0.92"}, "bader_charges_e": {"F112": -0.77, "H113": 0.77}, "homo_lumo_gap_eV": {"r²SCAN+rVV10": 9.72, "HSE06-D3(BJ)": 10.73}}, {"state": "the second arriving gas", "is": "a molecule of NH₃", "lengths_Å": {"N114–H115": 1.01}, "stiff_vibrations_per_cm": [1663, 1665, 3449, 3570, 3574], "bonded_neighbours_Å": {"N114": "H116 1.01, H115 1.01, H117 1.01", "H115": "N114 1.01"}, "bader_charges_e": {"N114": -1.23, "H115": 0.41}, "homo_lumo_gap_eV": {"r²SCAN+rVV10": 6.21, "HSE06-D3(BJ)": 6.75}}, {"state": "the adsorbed complex", "is": "a minimum off the path, the lowest that was found before the step's heavy atoms react, which may lie at another site", "energy_eV": -1.78, "lengths_Å": {"N114–H113": 1.06, "F112–H113": 1.6, "N114–H115": 1.03, "F112–H108": 1.56, "F112–H102": 1.64}, "bonded_neighbours_Å": {"H102": "O98 0.99", "H108": "O105 1.00", "F112": "none", "H113": "N114 1.06", "N114": "H117 1.01, H115 1.03, H116 1.03, H113 1.06", "H115": "N114 1.03"}, "bader_charges_e": {"H102": 0.7, "H108": 0.72, "F112": -0.81, "H113": 0.6, "N114": -1.32, "H115": 0.55, "sum over the atoms from the gas": 0.07}, "gap_eV": {"r²SCAN+rVV10": 5.71, "HSE06-D3(BJ)": 6.33}, "dipole_e_Å": 0.44}, {"state": "the path's start", "is": "a minimum", "energy_eV": -1.46, "lengths_Å": {"Si81–F112": 4.52, "N114–H113": 1.21, "S85–H115": 3.75, "F112–H113": 1.21, "N114–H115": 1.01, "Si81–S85": 2.1}}, {"state": "saddle 1", "is": "a saddle", "energy_eV": -1.03, "lengths_Å": {"Si81–F112": 2.29, "N114–H113": 1.15, "S85–H115": 3.37, "F112–H113": 1.3, "N114–H115": 1.01, "Si81–S85": 2.12}, "angles_deg": {"H113–F112–Si81": 117, "S85–Si81–F112": 85, "F112–H113–N114": 179, "H115–N114–H113": 111, "N114–H115–S85": 74, "Si81–S85–H115": 105}, "stiff_vibrations_per_cm": [1514, 1531, 1659, 1693, 1736, 3401, 3500, 3556], "bonded_neighbours_Å": {"Si81": "F111 1.61, F112 2.29, O57 1.62, O78 1.64, S85 2.12", "S85": "Si81 2.12, Si61 2.14", "F112": "Si81 2.29", "H113": "N114 1.15", "N114": "H115 1.01, H117 1.02, H116 1.02, H113 1.15", "H115": "N114 1.01"}, "bader_charges_e": {"Si81": 3.13, "S85": -1.35, "F112": -0.8, "H113": 0.63, "N114": -1.29, "H115": 0.49}, "gap_eV": {"r²SCAN+rVV10": 5.41, "HSE06-D3(BJ)": 6.08}, "dipole_e_Å": 0.39}, {"state": "intermediate 1", "is": "a minimum", "energy_eV": -1.2, "lengths_Å": {"Si81–F112": 1.77, "N114–H113": 1.05, "S85–H115": 3.14, "F112–H113": 1.59, "N114–H115": 1.02, "Si81–S85": 2.19}}, {"state": "intermediate 2", "is": "a minimum", "energy_eV": -1.17, "lengths_Å": {"Si81–F112": 1.66, "N114–H113": 1.02, "S85–H115": 2.02, "F112–H113": 2.28, "N114–H115": 1.08, "Si81–S85": 2.33}}, {"state": "saddle 2", "is": "a saddle", "energy_eV": -0.66, "lengths_Å": {"Si81–F112": 1.62, "N114–H113": 1.02, "S85–H115": 1.43, "F112–H113": 2.46, "N114–H115": 1.7, "Si81–S85": 2.53}, "angles_deg": {"H113–F112–Si81": 120, "S85–Si81–F112": 74, "F112–H113–N114": 120, "H115–N114–H113": 95, "N114–H115–S85": 169, "Si81–S85–H115": 97}, "stiff_vibrations_per_cm": [1635, 1667, 1718, 3417, 3520, 3553], "bonded_neighbours_Å": {"Si81": "O57 1.61, O78 1.63, F112 1.62, F111 1.64, S85 2.53", "S85": "H115 1.43, Si61 2.11, Si81 2.53", "F112": "Si81 1.62", "H113": "N114 1.02", "N114": "H116 1.02, H113 1.02, H117 1.02", "H115": "S85 1.43"}, "bader_charges_e": {"Si81": 3.22, "S85": -0.92, "F112": -0.85, "H113": 0.48, "N114": -1.28, "H115": 0.23}, "gap_eV": {"r²SCAN+rVV10": 5.81, "HSE06-D3(BJ)": 6.5}, "dipole_e_Å": 0.21}, {"state": "the path's end", "is": "a minimum", "energy_eV": -0.94, "lengths_Å": {"Si81–F112": 1.58, "N114–H113": 1.02, "S85–H115": 1.34, "F112–H113": 5.36, "N114–H115": 4.28, "Si81–S85": 3.02}, "stiff_vibrations_per_cm": [1649, 1677, 2687, 3398, 3505, 3564], "bonded_neighbours_Å": {"Si81": "F112 1.58, F111 1.61, O57 1.60, O78 1.61", "S85": "H115 1.34, Si61 2.10", "F112": "Si81 1.58", "H113": "N114 1.02", "N114": "H116 1.01, H113 1.02, H117 1.02", "H115": "S85 1.34"}, "bader_charges_e": {"Si81": 3.25, "S85": -0.6, "F112": -0.85, "H113": 0.47, "N114": -1.3, "H115": -0.03}, "gap_eV": {"r²SCAN+rVV10": 5.49, "HSE06-D3(BJ)": 6.19}, "dipole_e_Å": 0.2}, {"state": "the surface after the step", "is": "a minimum", "lengths_Å": {"Si81–F112": 1.57, "S85–H115": 1.34, "Si81–S85": 3.39}, "stiff_vibrations_per_cm": [2648], "bonded_neighbours_Å": {"Si81": "F112 1.57, F111 1.60, O57 1.59, O78 1.60", "S85": "H115 1.34, Si61 2.10", "F112": "Si81 1.57", "H115": "S85 1.34"}, "bader_charges_e": {"Si81": 3.26, "S85": -0.64, "F112": -0.84, "H115": -0.01}, "gap_eV": {"r²SCAN+rVV10": 5.69, "HSE06-D3(BJ)": 6.46}, "band_edges_from_the_vacuum_eV": {"r²SCAN+rVV10": {"highest_filled": -7.29, "lowest_empty": -1.6}, "HSE06-D3(BJ)": {"highest_filled": -7.91, "lowest_empty": -1.45}}, "dipole_e_Å": -0.1}, {"state": "the leaving gas", "is": "a molecule of NH₃", "lengths_Å": {"N114–H113": 1.01}, "stiff_vibrations_per_cm": [1663, 1665, 3451, 3571, 3575], "bonded_neighbours_Å": {"H113": "N114 1.01", "N114": "H113 1.01, H116 1.01, H117 1.01"}, "bader_charges_e": {"H113": 0.41, "N114": -1.23}, "homo_lumo_gap_eV": {"r²SCAN+rVV10": 6.21, "HSE06-D3(BJ)": 6.75}}]}, "structures": {"about": "Positions in Å of the reacting groups and the atoms that hold them, with the vacuum along +z. The minima and saddles are r²SCAN+rVV10's. The slab is periodic in its plane, so two bonded atoms may be printed a cell apart.", "the path's start": "O57 5.29 11.10 11.66; Si61 7.52 14.16 11.81; O78 3.63 13.02 12.40; Si81 4.91 12.15 12.82; S85 6.43 13.43 13.50; F111 4.52 11.35 14.14; F112 6.57 8.88 15.47; H113 7.08 9.98 15.54; N114 7.72 11.00 15.58; H115 7.61 11.48 16.47; H116 8.70 10.75 15.45; H117 7.45 11.65 14.83", "saddle 1": "O57 5.24 11.04 11.80; Si61 7.47 14.11 11.86; O78 3.79 13.10 12.31; Si81 4.88 12.07 12.99; S85 6.40 13.43 13.58; F111 3.91 11.58 14.18; F112 6.00 10.56 14.29; H113 7.16 10.93 14.76; N114 8.20 11.23 15.15; H115 8.11 11.81 15.98; H116 8.74 10.39 15.33; H117 8.66 11.78 14.43", "saddle 2": "O57 5.51 11.21 11.76; Si61 7.51 14.21 11.73; O78 3.68 12.95 12.53; Si81 4.72 11.81 13.03; S85 6.34 13.72 13.41; F111 3.68 10.58 13.32; F112 5.28 11.64 14.54; H113 7.65 11.13 14.94; N114 8.35 11.88 14.93; H115 7.36 12.96 14.06; H116 8.56 12.09 15.90; H117 9.18 11.48 14.49", "the path's end": "O57 5.34 11.08 11.76; Si61 7.64 14.33 11.73; O78 3.62 12.86 12.55; Si81 4.55 11.65 13.03; S85 6.48 13.94 13.45; F111 3.57 10.47 13.54; F112 5.31 11.75 14.41; H113 10.62 11.58 15.13; N114 11.32 12.30 15.31; H115 7.35 13.03 13.90; H116 11.43 12.37 16.32; H117 12.20 11.93 14.93"}, "run_times": ["relaxations with the learned potential PET-MAD and D3(BJ) (111 atoms): 44 s on 8 vCPUs (Intel Xeon).", "search for the step's paths with the learned potential PET-MAD and D3(BJ) (117 atoms): 9,943 s on 16 vCPUs (AMD EPYC).", "starts for a second search with the learned potential PET-MAD and D3(BJ) (117 atoms): 473 s on 8 vCPUs (AMD EPYC).", "searches for saddles and their ends with a learned potential, and not DFT (117 atoms): 95 s on one shared H100.", "single points on a second search's paths with the learned potential PET-MAD and D3(BJ) (117 atoms): 365 s on 4 vCPUs (AMD EPYC).", "search for the lowest product with the learned potential PET-MAD and D3(BJ), 2 runs (113 to 117 atoms): 405 to 553 s each on 16 vCPUs (AMD EPYC).", "first guesses at the step's saddles with the learned potential PET-MAD and D3(BJ) (113 atoms): 213 s on 16 vCPUs (Intel Xeon).", "relaxations with a learned potential, and not DFT (113 atoms): 52 s on one shared H100.", "checks of the proposed structures with the learned potential PET-MAD and D3(BJ) (113 atoms): 28 s on 8 vCPUs (AMD EPYC).", "search for adsorbed complexes with the learned potential PET-MAD and D3(BJ), 2 runs (117 atoms): 962 to 1,264 s each on 16 vCPUs (AMD EPYC, Intel Xeon).", "single points of a molecule or a capped cluster in HSE06-D3(BJ), ωB97M-V, r²SCAN+rVV10, in a triple-zeta basis, in PySCF, 9 runs (2 to 17 atoms): 9 to 166 s each on 8 vCPUs (AMD EPYC, Intel Xeon).", "CCSD(T) of a molecule or a capped cluster in a triple-zeta basis, with MP2 in a quadruple-zeta one, in PySCF, 4 runs (2 to 11 atoms): 9 to 89 s each on 8 vCPUs (AMD EPYC, Intel Xeon).", "CCSD(T) of a molecule or a capped cluster in a triple-zeta basis, with MP2 in a quadruple-zeta one, in PySCF, 5 runs (13 to 17 atoms): 222 to 575 s each on 16 vCPUs (AMD EPYC, Intel Xeon)."]}